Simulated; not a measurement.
{"subject": "Diffusion of one Pd adatom on Al(100)", "series": ["Adatoms on Al(100), in which the adatom changes", "Pd adatoms on metals' fcc (100) faces, in which the substrate's metal changes"], "substrate": "The cell has Al₈₀ and one adatom, in 11.28 × 11.28 Å at 90°, and is 23.5 Å high. It was cut from the fcc crystal (a = 3.990 Å in r²SCAN+rVV10), with close-packed rows along x, and its lowest 32 atoms are held. The clean slab was relaxed in each semilocal method, also from one random shake, which found nothing lower by over 0.02 eV. No other reconstruction was tried, whatever the real face does.", "method": {"r²SCAN+rVV10": "Plane-wave PAW in the DFT code, with a cutoff of 450 eV (the middle of a smooth one), 3 × 3 k-points centred on Γ, Gaussian smearing of 0.15 eV extrapolated to zero, and a dipole correction. Sites and saddles were run without spin, unless a test of each found a lower magnetic state. Each site and saddle is converged to 0.03 eV/Å on DFT's own forces, and each saddle's DFT curvature along its path is negative or nearly zero, unless a doubt says otherwise. Forces had an SCF tolerance of 1e-6 eV an atom, which is looser than the default. Each energy had the default, and the program's search for lower electronic states.", "PBEsol": "Converged in the same way at its own lattice constant (+0.6%), with a cutoff of 420 eV. r²SCAN+rVV10's points didn't give its barriers, so it had a search of its own, from those paths.", "RPBE": "Converged in the same way at its own lattice constant (+1.9%), with a cutoff of 420 eV. r²SCAN+rVV10's points didn't give its barriers, so it had a search of its own, from those paths.", "search": "The learned potential PET-MAD-S v1.6.0, corrected to this case's 27 r²SCAN+rVV10 points, proposed the structures. From 4 unlike places it found 1 site and traced 2 paths between sites. Exchange with the surface's atoms isn't covered. Every energy here is DFT's, but which sites a saddle joins, and the stability of each point in other directions, rest on that corrected potential.", "left_out": "The energies have no zero-point or thermal part, and no spin–orbit coupling. The cell is neutral, and the surface has no defects but those named."}, "known_errors": ["Against 87 measured barriers on flat faces, mostly of metals, r²SCAN+rVV10's median error is 26% (0.08 eV), more often too high than too low, which misses our mark of 20%. Between cases that share an adatom or a substrate and differ by over 0.1 eV, it has the right order in 169 of 186 pairs, with a mean error of 47% of the mean difference. The measurements have errors too, and those of different laboratories sometimes differ severalfold. On the 67 that all three have, the median errors are 25% in r²SCAN+rVV10, 26% in PBEsol and 19% in RPBE.", "Against 26 measured adsorption energies of metal atoms, nearly all on metals, r²SCAN+rVV10's median error is 26% (0.53 eV; always guessing the measured median gives 15%), and it binds too strongly in 21. That misses our mark of 10%.", "A harder search from other starts, begun on another potential, was made for 24 random cases of this sort. It changed none of 31 barriers by over 0.03 eV, and 2 more had a value in only one of the searches. Rearranged structures are only met by chance, and it met one over 0.1 eV below the usual search's lowest in 1 of those cases. In one its lowest site was 1.6 eV (20%) higher.", "In 15 random cases on flat metals, two more layers with a finer k-mesh and more vacuum changed barriers by a mean of 0.01 eV (2% of their mean size) and at most 0.03 eV, and adsorption energies by a mean of 0.04 eV (1% or less of their mean size) and at most 0.14 eV. In 1 case the larger cell gave no barrier. In one more the two cells' lowest sites were unlike structures, 2.8 eV apart.", "In 11 random cases on flat metals, a wider cell changed barriers by a mean of 0.01 eV (3% of their mean size) and at most 0.07 eV, and adsorption energies by a mean of 0.04 eV (1% of their mean size) and at most 0.11 eV. In one more the two cells' lowest sites were unlike structures, 1.1 eV apart."], "meanings": "An adsorption energy is from the clean slab and the free atom, and is negative where the atom binds. A barrier for hopping is the highest saddle on the lowest route that was found from the adatom's lowest site to a copy of it, less that site's energy. A structure counts as rearranged, and not as a site, if an atom of the slab has left its place, or if the adatom lies over 2 Å below where it would touch the slab from above (by covalent radii). In an exchange the adatom takes a surface atom's place, and that atom becomes the adatom. Its barrier also counts from the lowest site.", "doubts": ["Some of these results are doubtful; see the notes after them."], "energies_eV": {"barrier for hopping, in the easiest direction": {"r²SCAN+rVV10": 0.441, "RPBE": 0.486}, "barrier for exchange with a surface atom": {"RPBE": 0.278}, "adsorption energy": {"r²SCAN+rVV10": -5.427, "PBEsol": -5.672, "RPBE": -4.404}, "adsorption energy in the rearranged structure": {"r²SCAN+rVV10": -5.514}}, "not_found": ["PBEsol has no barrier for hopping in the easiest direction, as it didn't converge on a saddle at the top of the path."], "agreement_between_methods": ["The barrier for hopping spans 0.045 eV among these 2 methods, or 10% of their mean size.", "The adsorption energy spans 1.268 eV among these 3 methods, or 25% of their mean size.", "They agree on the sign of each energy that more than one of them gives."], "rates_per_second": {"about": "At 25, 100, 250 and 400 °C, for crossing one copy of that saddle from the site that its barrier counts from, by transition-state theory with no tunnelling or recrossing. The prefactors haven't been checked against measurements, and an error of 0.1 eV in a barrier changes a rate 49-fold at 25 °C and 5.6-fold at 400 °C.", "hopping, in the easiest direction": {"prefactor": "6.2e12, 7.8e12, 1.1e13, 1.4e13 (assumed to be kT/h, so these rates may be tenfold off or more)", "r²SCAN+rVV10": "2.2e5, 8.6e6, 6.2e8, 7.0e9", "RPBE": "3.8e4, 2.1e6, 2.3e8, 3.2e9", "fastest_over_slowest": "5.8, 4.1, 2.7, 2.2"}, "exchange with a surface atom": {"prefactor": "6.2e12, 7.8e12, 1.1e13, 1.4e13 (assumed to be kT/h, so these rates may be tenfold off or more)", "RPBE": "1.2e8, 1.4e9, 2.3e10, 1.2e11"}}, "routes_in_r²SCAN+rVV10": {"barrier for hopping, in the easiest direction": "Routes of this height span the whole plane. On the corrected potential one of them has 2 moves, of 0.8 and 2.0 Å, and advances by (-2.8, 0.0) Å. At its highest saddle it is mostly the surface's atoms that move."}, "sites_and_saddles_in_r²SCAN+rVV10": {"lowest site": {"nearest_neighbours_A": "1 Al at 2.37, 1 Al at 2.43, 2 Al at 2.44, 1 Al at 2.51", "height_over_the_clean_slab's_outermost_atom_A": -0.06, "most_displaced_atom_of_the_slab": "Al, by 1.05 Å, with its neighbours 1 Pd at 2.43, 2 Al at 2.58 Å", "adatom's_Hirshfeld_moment_muB": 0.0, "change_in_the_work_function_eV": -0.05, "atoms_around_the_adatom_A": "Pd 0.00 0.00 0.00; Al -0.48 -0.48 -2.27; Al 1.67 1.67 0.58; Al 1.35 -2.00 0.35; Al -2.00 1.35 0.35; Al -1.77 -1.77 0.05; Al -0.31 2.30 -1.73; Al 2.30 -0.31 -1.74; Al -3.27 -0.37 -2.03; Al -0.37 -3.27 -2.03; Al 2.49 2.49 -2.01"}, "saddle of the hop": {"energy_over_the_lowest_site_eV": 0.441, "nearest_neighbours_A": "1 Al at 2.37, 1 Al at 2.46, 2 Al at 2.51, 2 Al at 2.57, 2 Al at 2.72", "height_over_the_clean_slab's_outermost_atom_A": -0.62, "most_displaced_atom_of_the_slab": "Al, by 1.82 Å, with its neighbours 1 Pd at 2.37, 1 Al at 2.52 Å", "adatom's_Hirshfeld_moment_muB": 0.0, "change_in_the_work_function_eV": -0.15, "adatom's_rough_share_of_the_motion_along_the_path": 0.01, "atoms_around_the_adatom_A": "Pd 0.00 0.00 0.00; Al 0.00 1.54 1.80; Al 0.01 -2.37 0.67; Al -1.49 -1.33 -1.52; Al 1.49 -1.33 -1.53; Al 1.42 1.60 -1.42; Al -1.42 1.60 -1.42; Al 2.63 0.13 0.67; Al -2.63 0.13 0.67; Al 0.00 0.15 -3.46; Al -2.84 -2.72 0.65; Al -0.01 3.88 0.88; Al 2.84 -2.72 0.65; Al 2.76 2.95 0.68; Al -2.77 2.95 0.68"}, "rearranged structure": {"energy_over_the_lowest_site_eV": -0.087, "place": "beneath the surface", "nearest_neighbours_A": "2 Al at 2.45, 2 Al at 2.56, 1 Al at 2.59, 1 Al at 2.60, 2 Al at 2.70", "height_over_the_clean_slab's_outermost_atom_A": -0.53, "most_displaced_atom_of_the_slab": "Al, by 2.30 Å, with its neighbours 1 Pd at 2.45, 1 Al at 2.57, 1 Al at 2.64 Å", "adatom's_Hirshfeld_moment_muB": 0.0, "change_in_the_work_function_eV": -0.14, "atoms_around_the_adatom_A": "Pd 0.00 0.00 0.00; Al -0.55 2.21 0.91; Al 0.53 -2.22 0.90; Al 1.42 1.45 -1.55; Al -1.42 -1.45 -1.55; Al -1.46 1.43 -1.60; Al 1.46 -1.43 -1.60; Al 2.64 -0.04 0.56; Al -2.64 0.03 0.56; Al 0.00 0.00 -3.57; Al 2.77 2.79 0.53; Al -2.77 -2.79 0.54"}}, "in_the_other_searches": {"PBEsol": {"lowest site": {"nearest_neighbours_A": "1 Al at 2.38, 1 Al at 2.44, 2 Al at 2.45, 1 Al at 2.51", "size_of_the_adatom's_moment_muB": 0.0}}, "RPBE": {"lowest site": {"nearest_neighbours_A": "1 Al at 2.42, 1 Al at 2.48, 2 Al at 2.49, 1 Al at 2.55", "size_of_the_adatom's_moment_muB": 0.0}, "saddle of the easiest hop": {"nearest_neighbours_A": "1 Al at 2.43, 1 Al at 2.53, 2 Al at 2.56, 2 Al at 2.64, 2 Al at 2.78", "size_of_the_adatom's_moment_muB": 0.0}}}, "clean_surface": {"work_function_eV": {"r²SCAN+rVV10": 4.42, "PBEsol": 4.35, "RPBE": 4.24}}, "free_atom": {"moment_muB": {"r²SCAN+rVV10": 0.0, "PBEsol": 0.0, "RPBE": 0.0}}, "notes_on_the_results": {"doubts": ["At the top of the barrier for hopping in the easiest direction, one of the slab's atoms is 1.8 Å out of its place in r²SCAN+rVV10. So that route isn't the plain hop over a bridge.", "The search met a structure in which the atom has gone beneath the surface, or displaced or reacted with its atoms, and which is 0.09 eV lower in r²SCAN+rVV10, 0.04 eV lower in PBEsol and 0.02 eV lower in RPBE. So any barriers are those of a metastable adatom, and the barrier to that structure, which wasn't calculated, may be lower.", "At the lowest site one of the slab's atoms has moved by 1.1 Å, so the adatom is partly embedded or the surface has buckled under it."]}, "run_times": ["r²SCAN+rVV10 relaxation of a bulk metal in the DFT code (1 atoms): 7 s on 8 vCPUs (AMD EPYC).", "r²SCAN+rVV10 relaxation of a clean slab (80 atoms): 103 s on 16 vCPUs (AMD EPYC).", "search for sites and paths on the learned potential PET-MAD-S v1.6.0 (81 atoms): 197 s on 8 vCPUs (AMD EPYC).", "r²SCAN+rVV10 single points that steer the search in the DFT code, 6 runs (81 atoms): 11 to 16 s each on one H100.", "search for sites and paths on the learned potential PET-MAD-S v1.6.0, corrected to the DFT points so far, 18 runs (81 atoms): 129 to 685 s each on 8 vCPUs (AMD EPYC, Intel Xeon).", "r²SCAN+rVV10 points that settle a minimum, and its search for lower states, in the DFT code, 3 runs (81 atoms): 26 to 34 s each on one H100.", "r²SCAN+rVV10 points that settle a saddle, and its search for lower states, in the DFT code, 3 runs (81 atoms): 34 to 85 s each on one H100.", "r²SCAN+rVV10 single point of a clean slab, with the search for lower states, in the DFT code (80 atoms): 111 s on 16 vCPUs (AMD EPYC).", "r²SCAN+rVV10 states of a free atom in the DFT code (1 atoms): 108 s on 8 vCPUs (AMD EPYC).", "r²SCAN+rVV10 single points for the adatom's vibrations in the DFT code, 2 runs (81 atoms): 16 to 18 s each on one H100.", "PBEsol relaxation of a bulk metal in the DFT code (1 atoms): 5 s on 8 vCPUs (AMD EPYC).", "PBEsol relaxation of a clean slab, 2 runs (80 atoms): 9 to 56 s each on 16 vCPUs (AMD EPYC).", "PBEsol single point of a clean slab, with the search for lower states, in the DFT code (80 atoms): 77 s on 16 vCPUs (AMD EPYC).", "PBEsol states of a free atom in the DFT code (1 atoms): 14 s on 8 vCPUs (AMD EPYC).", "PBEsol points that settle a minimum, and its search for lower states, in the DFT code, 3 runs (81 atoms): 22 to 30 s each on one H100.", "PBEsol points that settle a saddle, and its search for lower states, in the DFT code, 5 runs (81 atoms): 25 to 53 s each on one H100.", "RPBE relaxation of a bulk metal in the DFT code (1 atoms): 6 s on 8 vCPUs (AMD EPYC).", "RPBE relaxation of a clean slab, 2 runs (80 atoms): 12 to 65 s each on 16 vCPUs (AMD EPYC).", "RPBE single point of a clean slab, with the search for lower states, in the DFT code (80 atoms): 87 s on 16 vCPUs (AMD EPYC).", "RPBE states of a free atom in the DFT code (1 atoms): 18 s on 8 vCPUs (AMD EPYC).", "RPBE points that settle a minimum, and its search for lower states, in the DFT code, 3 runs (81 atoms): 21 to 39 s each on one H100.", "RPBE points that settle a saddle, and its search for lower states, in the DFT code, 4 runs (81 atoms): 27 to 66 s each on one H100.", "PBEsol single points that steer the search in the DFT code, 3 runs (81 atoms): 8 to 12 s each on one H100.", "RPBE single points that steer the search in the DFT code, 3 runs (81 atoms): 11 to 31 s each on one H100."]}